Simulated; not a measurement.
{"formula": "CdZn4O5", "space_group": "I-4m2", "property": "point defect", "of": {"defect": "Zn vacancy", "site": ["Zn", "4e", 0, 0, 0.2028]}, "method": {"name": "HSE06 supercell at one k-point, with the atoms held where r²SCAN left them after a search in PBEsol, and corrected for its size", "program": "VASP 6.6.1, with our DFT code for the band gap and the permittivities, and pydefect 0.10.1 for the correction"}, "notes": ["VASP then ran HSE06 on six of the defect's structures and on the perfect cell, with the atoms held. Those are the states that were stable in r²SCAN or might become so, and the hybrid hasn't tested any other charge. The valence-band top is the perfect cell's highest level, moved by r²SCAN's step from its k-point to the true top, and the gap of 1.9 eV is HSE06's by our DFT code.", "At a charge of 0 or above, the vacancy's holes can bond the anions around it in many ways. So further starting structures brought those anions together, or moved one towards the empty site. The most promising new structures, if any, were also relaxed in r²SCAN, and count where it finds them clearly lower. A still lower one isn't ruled out.", "Only the nearest neighbours are listed, so longer bonds may be left out.", "The remaining notes are on the crystal's structure and ground state.", "The gap of an oxide of Zn, Cd, In or tetravalent Sn in r²SCAN is often half the real one."], "caution": "Some of these results are doubtful; see the notes after them.", "values": {"host_band_gap_eV": 1.89, "stable_charges": [2, -1, -2], "further_charges_may_be_stable": true, "transition_levels": [{"charges": "+2/-1", "above_valence_band_eV": 0.58, "below_conduction_band_eV": 1.3}, {"charges": "-1/-2", "above_valence_band_eV": 1.18, "below_conduction_band_eV": 0.7}]}, "structure": {"cell": {"a": 3.276, "c": 23.46}, "sites": [["Cd", "2a", 0, 0, 0], ["Zn", "4e", 0, 0, 0.2028], ["Zn", "4e", 0, 0, 0.3914], ["O", "2c", 0, 0.5, 0.25], ["O", "4f", 0, 0.5, 0.0615], ["O", "4f", 0, 0.5, 0.6557]], "relaxed_in": "r²SCAN", "starting_structure": "a calculated one, made by putting other elements into a structure from the Materials Project or the Crystallography Open Database and relaxing it with the learned potential PET-OMat"}, "ground_state": {"method": "r²SCAN", "program": "our DFT code", "energy_above_hull_meV_per_atom": 38, "magnetic_order": "none"}, "notes_on_the_results": {"notes": ["Charges from +2 to −2 were calculated, in a supercell of 90 atoms whose images lie 9.8 Å apart. There, at one mean-value k-point, away from Γ, VASP relaxed 30 defect structures with PBEsol, and then, with r²SCAN, the best at each charge that the defect held. A relaxation stops, often at its first step in the second functional, once it is predicted to gain under 4 meV more in the first or 8 meV in the second, and that gain is counted. One that runs out of steps may have up to 50 meV left. The size correction (after Kumagai and Oba) uses a static permittivity of 10.1 to 10.4 by axis. Of two sites it is on the one that is lowest at a charge of −2, by 0.01 eV in PBEsol. Its other charges were started only there, and on another site its levels may differ.", "As the Fermi level rises through the gap, the defect's charge goes from +2 to −1, then −2. (+2/−1) lies 0.58 eV above the valence-band top and 1.30 eV below the conduction-band bottom. It takes more than one electron at once (negative U), and there the charge +1 lies 0.33 eV higher and 0 lies 0.15 eV higher. (−1/−2) lies 1.18 eV above the valence-band top and 0.70 eV below the conduction-band bottom.", "Counting from the valence-band top, the study from r²SCAN's energies, in the same gap, has (+2/+1) at 0.30 eV; (+1/−1) unsettled at 0.34 eV; (−1/−2) at 1.61 eV. Not all of that study's levels are settled.", "At a charge of −2, its 4 nearest O (at first 1.98 Å away) move about 0.2 Å outwards. At a charge of −1, with one unpaired electron and 63% of the atoms' spin on one O, its 4 nearest O (at first 1.98 Å away) move about 0.2 Å outwards. At a charge of +2, one O atom nearby moves 2.0 Å, into the empty site, and then has 2 O at 1.48 to 1.51 Å.", "At a charge of +1, HSE06 leaves a force of 1.6 eV/Å, net of any in the perfect cell, on an atom of a localised state that misses being stable by 0.33 eV, so that state might gain up to some tenths of an eV by relaxing.", "The study in r²SCAN has these doubts, which the hybrid hasn't tested. With the Fermi level at the valence-band top, Cd on Zn's site and a distant vacancy of Cd together cost 0.6 eV less, so there this vacancy may turn into such a pair."], "on_the_method": {"known_error": "This sort of defect wasn't checked systematically, but donors' levels deeper than 0.1 eV were 0.3 eV from measured ones on average, and anion vacancies' 0.5 eV."}}, "run_times": {"this_property": ["Our DFT code, r²SCAN single point (10 atoms, 81 k-points): 4 s on 4 vCPUs (Intel Xeon 6975P-C).", "Our DFT code, HSE06 single point (10 atoms, 144 k-points): 15 min on 16 vCPUs (AMD EPYC).", "Our DFT code, r²SCAN single point with band energies (10 atoms, 243 k-points, bands at 4 k-points): 8 s on 4 vCPUs (AMD EPYC 9R45).", "Our DFT code, r²SCAN DFPT Γ-point phonons, permittivity and Born charges with their ground state (10 atoms, 288 k-points, 1,944-point k-mesh for the density and further k-points of its own for the field's response): 9.3 min on 4 vCPUs (Intel Xeon 6975P-C).", "pydefect, finite-size charge corrections, 37 runs: 1 to 5 s each on 4 vCPUs, summing to 1.7 min.", "Its runs, timed or not, include those on the perfect crystal, and the semilocal search for the defect's structures."]}}